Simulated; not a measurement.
{"formula": "SrMoO3", "space_group": "Ibam", "property": "magnetic ground state among collinear orders", "method": {"name": "r²SCAN+U (U = 2.7 eV on Mo)", "program": "dft", "known_error": "On oxides and halides with a U in our tests, it told rightly whether a magnet has a net moment or is an antiferromagnet in 158 of 184, missed measured ordered moments by 0.3 μB on average, and gave an order to 10 of 11 that really have none. Its competing phases and elements may have used one too. Put on one zero, their energies agreed within 0.13 meV per atom in nine of ten, but about one magnetic run in fifty ended in another state."}, "notes": ["The moments are spins alone, and a site's is that within a sphere whose radius is about 0.4 of its atom's shortest bond. That holds only a third to three quarters of a 4d or 5d ion's spin.", "The gap in r²SCAN+U may be too narrow, but a U on Mo or W can also open a gap in a crystal that is really a metal.", "With a U, an order of the d orbitals can distort a crystal far more than it really does."], "caution": "Some of these results are doubtful; see the notes after them.", "structure": {"cell": {"a": 5.675, "b": 5.718, "c": 7.932}, "sites": [["Sr", "4a", 0, 0, 0.25], ["Mo", "4d", 0.5, 0, 0], ["O", "4b", 0.5, 0, 0.25], ["O", "8j", 0.2133, 0.2048, 0]], "relaxed_in": "r²SCAN+U (U = 2.7 eV on Mo)", "starting_structure": "a calculated one from the Materials Project"}, "values": {"magnetic_order": "antiferromagnetic", "kind_of_order_is_decided_in_this_method": true, "net_moment_μB_per_formula_unit": 0.0, "site_moments_μB": {"Mo": [1.02, -1.02]}, "list_of_orders": [{"order": "the ground state's order (spins opposed in none of the Mo–Mo pairs at 3.99 Å, all at 4.02 Å, 4/5 at 5.67 Å and none at 5.71 Å)", "energy_meV_per_magnetic_atom": -72}, {"order": "spins opposed in none of the Mo–Mo pairs at 3.99 Å, half at 4.02 Å, 3/5 at 5.67 Å and all at 5.71 Å", "energy_meV_per_magnetic_atom": -40}, {"order": "spins opposed in half of the Mo–Mo pairs at 3.99 Å, half at 4.02 Å, 3/5 at 5.67 Å and none at 5.71 Å", "energy_meV_per_magnetic_atom": -19.3}, {"order": "spins opposed in half of the Mo–Mo pairs at 3.99 Å, half at 4.02 Å, 2/5 at 5.67 Å and all at 5.71 Å", "energy_meV_per_magnetic_atom": -19.3}, {"order": "parallel spins", "energy_meV_per_magnetic_atom": 0}, {"order": "spins opposed in all of the Mo–Mo pairs at 3.99 Å, all at 4.02 Å, none at 5.67 Å and none at 5.71 Å", "energy_meV_per_magnetic_atom": 11.2}]}, "ground_state": {"method": "r²SCAN+U", "program": "dft", "energy_above_hull_meV_per_atom": 0}, "notes_on_the_results": {"notes": ["By their coarse meshes of k-points, the list's energies can be several meV off.", "The crystal's structure is within 0.1 Å of space group I4/mcm.", "The crystal's relaxation began in space group I4/mcm with 10 atoms in the primitive cell, and didn't keep that symmetry.", "Spins are parallel out to 3.97 Å, and opposed in all of the Mo–Mo pairs at 4.03 Å and in all at 5.65 Å. The spins form alternating (010) layers, 2.9 Å apart. In the usual tetragonal axes of the undistorted crystal, they are (100) layers. The pairs that O bridges at over 140° are Mo–O–Mo at 3.97 Å (180°), all parallel; and Mo–O–Mo at 4.03 Å (161°), all opposed.", "This is the lowest state found from nine collinear starts. The list's distances and energies, per Mo, are from rougher runs with fewer k-points, on the structure relaxed from parallel spins. With the two compared states relaxed and with the full k-points, this state lies 84 meV per Mo below parallel spins. The list leaves out further states, from −12.7 up.", "The electrons with a U may settle in several states, and this is the lowest that a search found in this cell. The orbitals with a U have less symmetry than the starting structure, and the atoms were free to follow."]}}